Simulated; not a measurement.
{"formula": "Hg3TeSe2", "space_group": "Cc", "property": "lattice thermal conductivity", "of": {"temperature_K": 300}, "method": {"name": "the phonons' Boltzmann equation with three-phonon, four-phonon and isotope scattering but none by electrons, and wave-like tunnelling between branches, on forces from r²SCAN+rVV10", "program": "The DFT code, phono3py 4.13 and FourPhonon 1.3, with our own scripts for the force constants", "known_error": "In our tests near 300 K, some in PBEsol, crystals that were too anharmonic for this method or had imaginary modes came out at 0.3 to 4 times the measured value."}, "notes": ["Te and Se are ordered here on sites with like surroundings, over which a real sample may mix them at random. The conductivity is the ordered model's. Scattering by disorder is left out, so the disordered alloy's may be several times lower, above all where it mixes unlike masses.", "An element's sites are numbered in the order in which the structure lists them.", "The supercells' electrons are smeared by 0.2 eV, which weakens any anomaly that comes from the Fermi surface.", "Wavevectors q are in the reciprocal axes of the conventional cell. After ≡ comes the shortest equivalent one.", "The values leave out spin–orbit coupling."], "caution": "Some of these results are doubtful; see the notes after them.", "values": {"conductivity_W_per_m_K": null}, "structure": {"cell": {"a": 7.675, "b": 13.309, "c": 7.677, "beta": 109.43}, "sites": [["Hg", "4a", 0, 0.0819, 0], ["Hg", "4a", 0.0135, 0.2422, 0.5057], ["Hg", "4a", 0.0156, 0.4063, 0.0232], ["Te", "4a", 0.3869, 0.0848, 0.1356], ["Se", "4a", 0.3833, 0.2556, 0.6355], ["Se", "4a", 0.3836, 0.4178, 0.1322]], "relaxed_in": "r²SCAN+rVV10", "starting_structure": "a calculated one from the Alexandria database"}, "ground_state": {"method": "r²SCAN+rVV10", "program": "dft", "energy_above_hull_meV_per_atom": 21, "magnetic_order": "none"}, "notes_on_the_results": {"notes": ["The conductivity isn't settled, since at 300 K the calculated widths of its phonons are on average 21.9% of their frequencies, counting none as over 100%, and we trust this perturbation theory only up to 8%. Without four-phonon scattering, whose calculated rates are unsure once they are so high, the mean width would be 6.6%. The fitted force constants give no imaginary phonon.", "The solution itself came to 0.32 W/(m K), as a mean over directions. That and the figures below may be far off, and count as no values. In our tests, crystals that were too anharmonic mostly came out at 0.4 to 0.9 times their measured conductivities, but CuI at 4 times. The force constants were fitted to the forces in 142 randomly displaced supercells, without the long-range forces of Born charges, which need a gap.", "By direction, the solution came to 0.32 W/(m K) along a, 0.32 along b and 0.31 along c.", "In r²SCAN+rVV10 the crystal has no gap, or one of under 0.1 eV. Heat that electrons carry, which is most of a good metal's, is left out, and so is their scattering of phonons. In our test, InAs, InSb and black phosphorus, whose calculated gaps are under 0.1 eV, came within 13% of their measured conductivities. Cu, TiC and θ-TaN came within 15% of the lattice's part in published calculations that have that scattering, but W was 4 times as high. Al was about 2 to 3.5 times as high as published even without it. TiN, HfN, TaC and NbC, which were checked for their high values, were 4 to 9 times as high as published lattice parts.", "The heat capacity is 1.31 MJ/(m³ K). In displacements as large as classical thermal motion's, the cubic forces are 28% of the harmonic ones. The strongest bonds set that figure, which says little of a loosely held atom. Over all the modes, most of which carry little heat, the phonons' widths are on average 21.9% of their frequencies, and would be 6.6% without four-phonon scattering. Four-phonon collisions make 54% of the scattering of those that carry the heat.", "Half of the heat is carried by phonons below 55 cm⁻¹, and nine tenths below 80, in a spectrum that reaches 176 and whose widest gap runs from 94 to 113. Half is carried by free paths of over 2.9 nm, in modes that hold 1.9% of the heat capacity. Half is carried by phonons that are faster than 1.4 km/s, and half by those that live longer than 1.8 ps. These medians follow whichever modes still carry the heat, so more scattering can raise them.", "By frequency, in steps of 10 cm⁻¹ from zero, the shares of the heat are 15, 10, 5, 3, 10, 16, 14, 17 and 7%, with 3% above 90. By branch, counted from the lowest at each wavevector, the first 6 carry 12, 9, 1, 1, 0 and 1%, and the other 30 together 76%.", "These are the 8 modes with the largest shares of the heat on this mesh of 810 wavevectors, each with its number of equivalent wavevectors, its frequency, speed and lifetime, and their joint share: branch 1 at q = (0, 1/5, 1/9), ×4, 8 cm⁻¹, 1.6 km/s, 20 ps, 2.7%; branch 1 at q = (0, 0, 1/9), ×2, 5 cm⁻¹, 1.2 km/s, 39 ps, 1.7%; branch 2 at q = (0, 0, 1/9), ×2, 6 cm⁻¹, 1.4 km/s, 24 ps, 1.5%; branch 2 at q = (0, 1/5, 0), ×2, 8 cm⁻¹, 1.5 km/s, 19 ps, 1.3%; branch 2 at q = (1/9, 0, 0), ×2, 6 cm⁻¹, 1.3 km/s, 26 ps, 1.2%; branch 1 at q = (1/9, 1/5, 0), ×4, 8 cm⁻¹, 1.5 km/s, 10 ps, 1.2%; branch 2 at q = (1/9, 1/5, 0), ×4, 11 cm⁻¹, 1.4 km/s, 9.6 ps, 1.0%; branch 1 at q = (1/9, 0, 0), ×2, 6 cm⁻¹, 1.1 km/s, 25 ps, 0.9%. The modes nearest Γ also stand for the longer waves that the mesh misses, so their shares, and those of the lowest frequencies, depend on the mesh. The four-phonon rates are sampled at random, so the lifetime and share of a mode that is scattered mostly that way can be far off.", "It would be 125% higher without four-phonon scattering, the same with one isotope of each element, and the same by relaxation times, which treat every collision as resisting the flow. The rise without four-phonon scattering is more than those collisions' share suggests, partly since it rests on modes with little other scattering, which are sampled coarsely. Tunnelling between modes gives 49% of it, or 0.15 W/(m K), which is left out of the shares of the heat above. Our own correction for the longest sound waves, which phono3py's mesh samples poorly, gives 3% of the conductivity. In grains of 100 nm, whose walls scatter every phonon, it is 0.31 W/(m K), or 97% as much. That includes 0.15 W/(m K) of tunnelling, which was calculated again with the walls' scattering added to the modes' widths. Of the heat in those grains, tunnelling aside, half is carried below 56 cm⁻¹ and nine tenths below 80, and the lowest three branches carry 20%. Tunnelling isn't calculated again for the mean values without four-phonon scattering and with one isotope of each element, but is held at 0.15 W/(m K).", "By the fitted force constants, the lowest optical mode at Γ is 16 cm⁻¹, moving the atoms mostly along a, with 80% of its kinetic energy on Hg (45% on Hg3 and 22% on Hg1) and 15% on Se; and the lowest mode of the waves that double the cell, at the zone-boundary point q = (1, 0, 0) ≡ (0, 1, 0), is 6 cm⁻¹, moving the atoms mostly along b, with 83% of its kinetic energy on Hg (30% on Hg3 and 28% on Hg1). Under 40 cm⁻¹ the fit can be off by tens of cm⁻¹, and can hide a weak instability. A mode can be low because its atoms are heavy, so these shares needn't show which atom is held most loosely.", "At 300 K its phonons are strongly damped. Heat then also shifts their frequencies, which is left out, and can change the value by a third or more.", "Its harmonic spectrum, by frozen waves, leaves it unsettled whether any mode is imaginary.", "The remaining notes are on the crystal's structure and ground state.", "The ground state's bands, in r²SCAN+rVV10, touch or overlap only slightly, and that functional can close a real gap."]}, "run_times": {"this_property": ["Drawing of randomly displaced supercells: 2 s on 4 vCPUs (Intel Xeon).", "r²SCAN+rVV10 single point, 146 runs: from 31 s (36 atoms, 16 k-points) to 2.8 min (60 atoms, 32 k-points) on 16 vCPUs (AMD EPYC), summing to 2.6 h.", "phono3py and FourPhonon, phonon Boltzmann transport with three-phonon scattering and randomly sampled four-phonon processes, after a fit of force constants to given forces (12 atoms, 810 three-phonon q-points): 8.6 min on 16 vCPUs (Intel Xeon).", "Together these used 44 vCPU-hours."]}}